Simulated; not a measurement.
{"formula": "LaPt3Sb", "space_group": "I4mm", "property": "electric field gradients and quadrupole couplings", "method": {"name": "r²SCAN", "program": "dft", "known_error": "These runs use's own PAW data, which differ from the ground state's."}, "notes": ["The gradients are for atoms at rest. Vzz is the tensor's principal value of largest size. A coupling is the size of eQVzz/h, for the isotope's tabulated quadrupole moment Q (Stone, IAEA, INDC(NDS)-0833, 2021). A site's number counts its element's sites in the structure's order.", "Spin–orbit coupling is left out, which can move the gradients at and beside Pt and Sb. In our tests it moved some heavy elements' by next to nothing, and Bi's in Bi₂Se₃ by over half."], "caution": "Some of these results are doubtful; see the notes after them.", "structure": {"cell": {"a": 4.22, "c": 11.795}, "sites": [["La", "2a", 0, 0, 0], ["Pt", "2a", 0, 0, 0.4294], ["Pt", "4b", 0, 0.5, 0.2773], ["Sb", "2a", 0, 0, 0.6461]], "relaxed_in": "r²SCAN", "starting_structure": "a guess, made by putting other elements into a known structure and scaling its cell"}, "values": {"sites": {"La": {"Vzz_1e21_V_per_m2": 5.7, "asymmetry": 0.0, "isotope": "139La", "quadrupole_coupling_size_MHz": 28.4, "highest_NQR_line_MHz": 6.08}, "Pt1": {"Vzz_1e21_V_per_m2": -13.4, "asymmetry": 0.0, "Vzz_axis": "along c (towards a neighbouring Sb)"}, "Pt2": {"Vzz_1e21_V_per_m2": 4.6, "asymmetry": 0.07, "Vzz_axis": "at right angles to c"}, "Sb": {"Vzz_1e21_V_per_m2": -4.62, "asymmetry": 0.0, "isotope": "121Sb", "quadrupole_coupling_size_MHz": 60.6, "highest_NQR_line_MHz": 18.2}}}, "ground_state": {"method": "r²SCAN", "program": "dft", "energy_above_hull_meV_per_atom": 78, "magnetic_order": "none"}, "notes_on_the_results": {"notes": ["By Löwdin's projections in the DFT code, Pt1's d orbitals hold 8.99 electrons, and dxy + dx²−y² − (dxz + dyz)/2 − dz² is +0.05, with z along the axis of Vzz; Pt2's d orbitals hold 9.06 electrons, and dxy + dx²−y² − (dxz + dyz)/2 − dz² is +0.05, with z along the axis of Vzz. These counts move charge from anions to cations, so they compare only between sites with like neighbours, and to about 0.03 electron. A positive imbalance makes Vzz more positive, but uneven p orbitals, which aren't counted, often outweigh it.", "The gradient at Pt1 and Pt2 is what is left of large parts that cancel.", "At La and Sb, a coarser mesh of k-points may change the gradient by up to a quarter, or by 0.04 × 10²¹ V/m² where it is small.", "We haven't compared a gradient at Pt1 and Pt2 with measurement, so the known error doesn't cover it.", "The remaining notes are on the crystal's structure and ground state.", "The crystal's relaxation moved far from the starting structure."]}, "run_times": {"this_property": ["r²SCAN single point with electric field gradients (5 atoms, 4,000 k-points): 62 s on 4 vCPUs (Intel Xeon).", "r²SCAN single point with electric field gradients on a coarser k-mesh as a check (5 atoms, 1,944 k-points): 51 s on 4 vCPUs (Intel Xeon).", "r²SCAN single point (5 atoms, 864 k-points): 20 s on 4 vCPUs (AMD EPYC).", "Together these used 8.9 vCPU-minutes."]}}